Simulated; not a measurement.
{"fragment": "MoO2Cl2", "formula": "MoO2Cl2", "covered_by": "CO*, 8 in the cell, or 7.2 a nm²", "face": "Mo(321)", "about": "Part of a network of reactions for the thermal atomic layer deposition of Mo on itself. The slab was cut from the crystal at rev-vdW-DF2's lattice (a = 3.149 Å), and is 8.2 Å thick, with its lowest 45% of atoms held. It has narrow (110) terraces, between close-packed steps. In rev-vdW-DF2's tests of this slab with Cl, CO and an adatom, a finer k-mesh than the energies' moved an energy of adsorption by up to 0.02 eV (0.9%), a wider cell (where the site was the same) by 0.010 eV (0.5%), and more held layers by 0.007 eV (0.4%), where the percentages are of those energies' mean size.", "method": "Plane-wave PAW DFT in our DFT code. rev-vdW-DF2 made the structures and vibrations, from starts that learned potentials proposed, and r²SCAN+rVV10, optB88-vdW and RPBE are single points on those structures. optB88-vdW is close kin to rev-vdW-DF2, so their agreement shows little. RPBE has no dispersion, so it binds large fragments too weakly, to the slab and to each other. A star marks what is adsorbed. Energies are electronic, with no zero-point energy unless they say so. PET-MAD ran with D3 dispersion. The slab is Mo66, with its lowest 30 atoms held, in a cell of 1.11 nm² by 25 Å, with a dipole correction. Its k-mesh is 2×2 shifted for structures and 3×3 for energies, which are extrapolated from a Gaussian smearing of 0.2 eV. Each energy had a search for lower electronic states. rev-vdW-DF2's also tested for a magnet, and the other methods have spin only where it found one. In a bond or a structure the slab's atoms are marked (s) and the layer's (l), and z is from the slab's highest atom under the layer alone. Atoms count as bonded within 1.22 times the sum of their covalent radii plus 0.1 Å, and hollows of different stacking aren't told apart. Wavenumbers are with the slab held still, so by the reduced mass the stretch of a bond to one of its atoms is too low, by up to about half where that atom is much the lighter. The layer is held still too, so the stretch of a heavy atom's bond to one of its light atoms can be several times too low. The layer's copies are spectators, and whatever the equation names is added to them. Every structure has that same count, which stay whole on the slab but are arranged anew, and its energy is taken against the layer alone, as its own search arranged it, which needn't be the lowest way. What is added can squeeze the spectators into the rest of a small cell, which can cost more than on a wide face at this coverage. Only a metal atom that is added, bare or in a complex, may bond to spectators, and not if one of its ligands is their like. Any other bond to one counts as another species, and so as another step. Whether such a layer would form, or last at a process's temperature, isn't tested here.", "the_layer_alone_in_rev-vdW-DF2": {"copies_by_their_bonds": {"C to 4 Mo; O to 1 Mo": 4, "C to 3 Mo; O to 2 Mo": 2, "C to 2 Mo; O to 1 Mo": 1, "C to 2 Mo": 1}}, "known_errors": ["Against 9 binding energies of H, O and small molecules on Ru, Rh and Ir, derived from measurements, the mean absolute error was 0.33 eV (29% of the mean size) in rev-vdW-DF2, 0.49 (43%) in r²SCAN+rVV10, 0.33 (29%) in optB88-vdW and 0.29 (25%) in RPBE. In rev-vdW-DF2, all of them were too strong. RPBE's error is mostly that of NH₃ and two alkanes, which it binds too weakly or not at all. In rev-vdW-DF2, 7 differences between them of over 0.2 eV (0.61 on average) were 25% off, and 100% had the right sign. So rev-vdW-DF2 missed our pass mark (0.2 eV and 25%, with differences under 50% off and 85% right in sign). Trends between faces are barely tested. No measured case had a halogen, a precursor or a large ligand, or was on Mo or a compound.", "In all 26 whole reactions that were checked against tabulated enthalpies (of metal halides, carbonyls and RuO₄), all four methods put the way from the gaseous precursor to the film too far uphill, by a mean 1.6 to 1.9 eV a molecule (47% to 57% of the mean size). Their spread doesn't show this error, and how it's shared among the steps is unknown.", "That check is of clean faces. Among spectators only two values were checked, water's binding among O on Ru and CO's barrier to burning among O on Rh (with 0.44 of a layer, against the measured 0.5), and the mean absolute error was 0.18 eV (20% of the mean size) in rev-vdW-DF2, 0.33 (37%) in r²SCAN+rVV10, 0.18 (21%) in optB88-vdW and 0.27 (30%) in RPBE. These are too few for a pass.", "A lower arrangement may exist. A fragment that is no step's reactant has seldom had such a start.", "Of 161 random states and tops on covered faces, a search twice as long from another seed found one lower by over 0.1 eV for 29 (18%), by 1.12 eV at most, and only a higher one for 25. It found one for 1 of the 2 that had none.", "In 14 random cases with no spin in the narrower cells, VASP's r²SCAN+rVV10 gave the saddles' heights over their two ends within 0.008 eV of this program's on average (1.0% of their mean size), and 0.04 eV at worst."], "search": "The learned potential PET-MAD relaxed 56 starts, and then 32 changes to the lowest. The starts brought the free molecule down onto the layer or into a hole in it, or took its poses from the clean face, so a lower form may lie behind a barrier. Some were set aside, as it broke up (12 starts). Another learned potential relaxed the lowest again. DFT relaxed 5 of the proposed structures.", "reaction": "MoO2Cl2(g) → MoO2Cl2*", "its_energy_eV": {"covered": {"rev-vdW-DF2": -4.43, "r²SCAN+rVV10": -4.75, "optB88-vdW": -4.55, "RPBE": -2.45, "range": "2.30 eV, 57% of their mean size (0.32 eV without RPBE)", "signs": "agree"}, "clean": {"rev-vdW-DF2": -6.17, "r²SCAN+rVV10": -6.82, "optB88-vdW": -6.09, "RPBE": -4.15}}, "rise_from_the_clean_face_eV": {"rev-vdW-DF2": 1.73, "r²SCAN+rVV10": 2.06, "optB88-vdW": 1.55, "RPBE": 1.7, "range": "0.51 eV, 29% of their mean size (0.51 eV without RPBE)", "signs": "agree"}, "entrance": "PET-MAD pressed the molecule through the layer onto the slab and lifted it off in several ways, and DFT relaxed only the highest point of the lowest one or two, with the height of its centre held and springs that keep its bonds from stretching far, which can raise it. A point whose layer then moved by over 0.8 Å is passed over, so the easiest way in may be lower. It lay 4.3 Å from the slab, and at -0.25 eV against the free molecule in rev-vdW-DF2. So no clear barrier over the gas was seen, but the potential may hide one further in.", "in_rev-vdW-DF2": {"bonded": "Mo to 6 Mo; Cl to 2 Mo; Cl to 1 Mo; O to 2 Mo; O to 3 Mo", "bonded_on_the_clean_face": "Mo to 6 Mo; Cl to 1 Mo; Cl to 2 Mo; O to 2 Mo (×2)", "bonds_to_the_slab_Å": {"Mo1–Mo(s)": [2.6, 2.65, 2.65, 3.14, 3.29, 3.46], "Cl2–Mo(s)": [2.52, 2.62], "Cl3–Mo(s)": [2.51], "O4–Mo(s)": [2.0, 2.11], "O5–Mo(s)": [2.1, 2.12, 2.21]}, "own_bonds_Å": {"Mo1–Cl2": 2.5, "Mo1–Cl3": 2.44, "Mo1–O4": 2.0, "Mo1–O5": 2.06}, "bader_charge_e": -2.11, "bader_charges_e": {"Mo1": 1.1, "Cl2": -0.56, "Cl3": -0.53, "O4": -1.03, "O5": -1.1}, "work_function_eV": {"the_layer_alone": 5.71, "with_it": 5.9}, "wavenumbers_cm-1": "104 135 142 163 183 192 207 267 271 295 298 437 473 496 506", "to_the_nearest_spectators_Å": ["O4–C(l) 2.84", "Cl2–C(l) 3.15", "Cl2–C(l) 3.29"], "structure_Å": "Mo1 0.00 0.00 0.66; Cl2 0.16 2.45 1.16; Cl3 2.21 -0.45 1.59; O4 -0.37 -1.91 1.12; O5 -2.00 0.47 0.47; Mo(s) 0.12 -0.79 -1.82; Mo(s) -1.84 1.07 -1.64; Mo(s) 1.18 1.68 -1.01; Mo(s) 2.94 -0.22 -0.80; Mo(s) 0.02 -3.35 -0.21; Mo(s) -1.99 -1.53 -0.18; Mo(s) -0.80 3.62 -0.97; Mo(s) -4.04 0.32 -0.09; C(l) -2.29 -4.00 1.04; C(l) -0.90 5.38 1.58; C(l) 3.37 2.94 1.62"}, "doubts": ["Some of these results are doubtful; see the notes after them."], "notes_on_the_results": {"doubts": ["On PET-MAD 12 of 56 starts of MoO2Cl2* broke up, so it may split where it reaches the slab, as most of those starts put it in a ready hole in the layer. Its state is only the lowest that stayed whole.", "In rev-vdW-DF2 2 of 5 starts of MoO2Cl2* on the clean face didn't stay as they were. The lowest of those became MoO2Cl* + Cl*, 0.04 eV above the given state, which may be short-lived.", "On PET-MAD 71 of 112 starts of MoO2Cl2* on the clean face broke up, so it may split as it lands. Its state is only the lowest that stayed whole."]}, "run_times": ["a search for a fragment's layers with the learned potential PET-MAD (110 atoms): 4,876 s on 16 vCPUs (AMD EPYC).", "anneals by molecular dynamics, and relaxations with a learned potential, and not DFT (82 atoms): 76 s on one shared H100.", "relaxations with a learned potential, and not DFT, 2 runs (82 to 87 atoms): 1 to 2 s each on one shared H100.", "rev-vdW-DF2 relaxation of a slab in our DFT code, 10 runs (82 to 87 atoms): 141 to 437 s each on 16 vCPUs (AMD EPYC, Intel Xeon).", "rev-vdW-DF2 single point on a slab in our DFT code, with a search for lower electronic states, 7 runs (82 to 87 atoms): 44 to 1,500 s each on 16 vCPUs (AMD EPYC, Intel Xeon).", "a search for a fragment's poses with the learned potential PET-MAD (71 atoms): 1,228 s on 16 vCPUs (AMD EPYC).", "a search for a fragment's poses among spectators with the learned potential PET-MAD (87 atoms): 977 s on 16 vCPUs (AMD EPYC).", "r²SCAN+rVV10 single point on a slab in our DFT code, with a search for lower electronic states, 4 runs (82 to 87 atoms): 192 to 625 s each on 16 vCPUs (AMD EPYC, Intel Xeon).", "optB88-vdW single point on a slab in our DFT code, with a search for lower electronic states, 4 runs (82 to 87 atoms): 61 to 89 s each on 16 vCPUs (AMD EPYC).", "RPBE single point on a slab in our DFT code, with a search for lower electronic states, 4 runs (82 to 87 atoms): 43 to 74 s each on 16 vCPUs (AMD EPYC).", "rev-vdW-DF2 force constants of an adsorbate by finite differences in our DFT code (87 atoms): 585 s on 16 vCPUs (Intel Xeon).", "rev-vdW-DF2 relaxation with a molecule's height held in our DFT code, with the learned potential PET-MAD choosing the steps, 2 runs (87 atoms): 299 to 335 s each on 16 vCPUs (Intel Xeon)."]}